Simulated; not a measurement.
{"formula": "Ir2FeGa", "space_group": "I4/mmm", "property": "orbital make-up of the electronic states", "method": {"name": "r²SCAN, with Löwdin's projections of the states", "program": "our DFT code", "known_error": "In our tests on 61 crystals, our DFT code and VASP agreed within 0.05 eV on a centre and 1 point on a share nine times in ten, but another choice of orbitals often changes a share by 10 to 60% of itself, and typically moves a centre by 0.1 eV, or by 0.3 for an early metal's d and 0.7 for a metal's p."}, "notes": ["Our DFT code projects the states on free atoms' orbitals, made orthogonal by Löwdin's method, and our own script averages over energy, so counts and shares are approximate.", "A shell's centre is the mean energy of the middle 80% of its filled states, over all its element's atoms, and its marks are the means around their 10% and 90% points. Its count includes its share of the bonds, so a formally empty shell has one too.", "Energies are from the Fermi level, and states are counted down to −12 eV, or −17 for Ga 4s and Ga 4p. A shell may have gaps between its marks, so its centre is a mean and needn't be a level. Weight in a distant band can pull a mark far out, and the centre too.", "Densities of states are of both spins, and are converged to about 5%, except beside narrow peaks and in dips. Those at the Fermi level are averaged over about 0.1 eV, so beside a steep edge they take in its tail.", "The rest of the states lies in shells that aren't named, such as most elements' outer s, or in no orbital, as between the atoms. Most metals' empty p shells aren't projected on, so their neighbours' counts and shares take in part of that weight.", "These states are calculated without spin–orbit coupling, which would split Ir 5d.", "The remaining notes are on the crystal's structure and ground state.", "r²SCAN can give a metal moments that are too large, or that the real one lacks, and can choose the wrong order."], "values": {"filled_shells": {"Ir 5d": {"electrons_per_atom": 8.1, "centre_eV": -3.68, "lower_mark_eV": -6.3, "upper_mark_eV": -1.5}, "Fe 3d": {"electrons_per_atom": 6.4, "centre_eV": -4.43, "lower_mark_eV": -6.3, "upper_mark_eV": -2.0}, "Ga 4s": {"electrons_per_atom": 1.2, "centre_eV": -8.58, "lower_mark_eV": -10.6, "upper_mark_eV": -3.5}, "Ga 4p": {"electrons_per_atom": 2.5, "centre_eV": -5.22, "lower_mark_eV": -8.1, "upper_mark_eV": -2.1}}, "states_at_the_fermi_level_per_eV_per_atom": 0.43, "mean_states_per_eV_per_atom_in_ranges_from_the_fermi_level": {"−1.5 to 0 eV": 0.36, "−0.3 to 0 eV": 0.28, "0 to 0.3 eV": 0.69, "0 to 1.5 eV": 0.98}, "shares_at_the_fermi_level_percent": {"Ir 5d": 44, "Fe 3d": 41, "Ga 4p": 6, "Ga 4s": 1, "the rest": 7}, "states_at_the_fermi_level_per_eV_per_atom_of_its_element": {"Ir 5d": 0.38, "Fe 3d": 0.71, "Ga 4s": 0.019, "Ga 4p": 0.11}}, "structure": {"cell": {"a": 4.204, "c": 6.205}, "sites": [["Ir", "4d", 0, 0.5, 0.25], ["Fe", "2a", 0, 0, 0], ["Ga", "2b", 0, 0, 0.5]], "relaxed_in": "r²SCAN", "starting_structure": "a calculated one from the Open Quantum Materials Database"}, "ground_state": {"method": "r²SCAN", "program": "our DFT code", "energy_above_hull_meV_per_atom": 0, "magnetic_order": "ferromagnetic"}, "notes_on_the_results": {"notes": ["Within 1.5 eV of the Fermi level the density of states, per eV and atom and averaged over about 0.1 eV, is highest (1.35) at +0.65 eV. It stays above half of that from +0.12 to +1.28 eV. Within 1.5 eV of the Fermi level it is lowest (0.13) at −0.45 eV."]}, "run_times": {"this_property": ["Our DFT code, r²SCAN single point with density of states (4 atoms, 11×11×11 k-mesh, 21×21×21 k-mesh for the density of states, spin-polarised): 19 s on 16 vCPUs (AMD EPYC)."]}}